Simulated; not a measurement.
{"material": "amorphous Sb₄₀Ge₂₅Te₃₅", "nominal_atomic_percent": {"Ge": 25.0, "Sb": 40.0, "Te": 35.0}, "how_its_cells_were_made": "A learned potential (a NEP) cooled 6 melts of about 100 atoms (starting temperature 1200 K) at 0.7 K/ps, under 0.3 GPa, and another, PET-MAD, annealed them. VASP, in r²SCAN+rVV10 without spin, then relaxed each glass's atoms and volume at 0 K. The melts were cooled under a load, which was chosen to bring six trial glasses near their measured densities. So fast a quench leaves more disorder than a real glass has, and the composition may really crystallise or unmix.", "cell": "Number 4 of 6. One cell's values scatter about the glass's.", "atoms_in_the_cell": {"Ge": 25, "Sb": 40, "Te": 35}, "structure": {"method": "A learned potential's quench, last relaxed in r²SCAN+rVV10 by our DFT code.", "cubic_cell_side_angstrom": 14.73, "positions_angstrom": {"Ge": [[5.98, 9.74, 3.28], [10.85, 11.39, 0.34], [7.86, 4.31, 8.96], [13.36, 12.79, 11.41], [4.96, 0.6, 13.72], [12.44, 9.85, 1.42], [7.97, 4.22, 2.41], [4.92, 1.93, 10.48], [4.29, 13.43, 6.01], [7.35, 1.35, 6.61], [2.58, 0.91, 10.62], [3.27, 0.87, 6.59], [10.56, 6.51, 4.81], [11.55, 11.68, 12.73], [6.88, 0.51, 11.35], [3.86, 6.3, 9.48], [11.54, 4.11, 10.48], [9.46, 10.73, 4.94], [6.54, 12.45, 6.07], [2.12, 0.26, 1.56], [6.62, 7.85, 10.74], [9.17, 8.87, 12.71], [1.54, 0.53, 8.4], [14.58, 13.47, 7.94], [14.32, 14.4, 13.03]], "Sb": [[12.1, 13.78, 9.22], [5.52, 3.7, 1.4], [13.65, 5.79, 7.77], [11.74, 12.09, 5.61], [11.52, 3.45, 1.73], [10.72, 8.86, 3.42], [11.53, 7.68, 7.1], [4.52, 4.2, 4.66], [1.36, 4.71, 1.78], [7.5, 11.97, 3.61], [5.78, 10.31, 7.47], [1.08, 7.04, 6.29], [2.41, 5.74, 13.95], [9.02, 1.85, 3.12], [11.66, 11.05, 8.31], [6.34, 13.74, 0.77], [7.9, 5.84, 4.58], [12.55, 4.82, 4.05], [0.56, 2.06, 11.98], [1.94, 9.11, 2.42], [3.59, 13.56, 12.02], [7.14, 12.1, 13.18], [14.51, 10.78, 8.12], [2.32, 10.34, 5.02], [0.04, 2.74, 7.76], [13.21, 13.83, 0.81], [8.17, 13.74, 7.78], [6.71, 2.67, 13.67], [13.14, 1.94, 9.94], [10.58, 13.46, 1.98], [13.58, 3.5, 14.33], [9.69, 3.23, 12.2], [3.37, 6.36, 3.06], [13.16, 7.66, 0.03], [13.19, 1.53, 5.53], [0.03, 6.91, 10.28], [4.66, 8.7, 5.37], [4.95, 6.45, 0.64], [8.8, 0.5, 0.55], [8.47, 10.25, 0.19]], "Te": [[3.49, 12.54, 3.69], [11.69, 1.53, 13.32], [9.51, 13.11, 11.92], [2.24, 8.31, 8.61], [9.72, 5.29, 0.68], [5.27, 4.24, 11.79], [2.5, 2.18, 4.4], [0.03, 13.96, 5.34], [14.27, 6.72, 2.74], [2.92, 4.98, 6.91], [10.79, 0.07, 6.24], [2.87, 2.11, 14.51], [11.75, 9.09, 12.1], [6.51, 6.78, 8.33], [13.06, 9.18, 5.13], [8.11, 9.98, 10.59], [8.45, 9.11, 6.72], [10.03, 5.93, 9.29], [1.68, 13.04, 14.06], [4.2, 8.26, 11.55], [14.34, 1.39, 1.93], [0.42, 10.97, 10.85], [12.79, 5.54, 12.27], [4.37, 9.94, 1.14], [7.68, 7.83, 2.44], [1.03, 8.26, 13.81], [8.98, 1.59, 10.01], [6.09, 13.33, 9.65], [14.52, 11.24, 2.17], [7.94, 6.55, 12.63], [3.16, 12.0, 7.87], [8.95, 3.44, 6.59], [1.7, 4.69, 10.53], [6.45, 1.06, 4.18], [5.16, 2.45, 7.8]]}}, "density": {"method": "The volume that VASP's r²SCAN+rVV10 gave after the learned potential's quench.", "known_error": "It was about 4% under the measured density in 32 chalcogenide glasses and films.", "g_per_cm3": 5.79}, "thermal_conductivity": {"method": "Calculated by the harmonic theory of Allen and Feldman, in r²SCAN+rVV10 without spin, by our plane-wave PAW DFT code. That relaxed the cell's atoms again at its volume, to 0.003 eV/Å, and found its force constants by perturbation theory, at 300 eV and Γ. They were interpolated to 4×4×4 wavevectors. The long-ranged forces of the Born charges are left out in this cell, where the filled and empty levels at that k-point, which may be a defect's, lie within 0.5 eV, and the levels there are smeared by 0.05 eV. A mode's diffusivity sums its couplings to the others by the heat flux, and we gave that sum's delta function a Gaussian's standard deviation of 0.31 meV, which is four spacings of the lower half of the modes. The modes have Bose–Einstein statistics, and the structure is frozen at every temperature. Anharmonicity, the long free paths of sound waves, any electrons' heat and a film's interfaces are left out.", "known_error": "It usually reads low, and it failed its check on changes. For about 35 chalcogenide glasses and films at room temperature, it gave a median of about 0.75 of the measured value, and 0.6 to 1.15 for eight in ten. Most bulk selenides read about 0.7, as did Ge₂Sb₂Te₅, the best-measured film, while one laboratory's films and two Te-rich glasses mostly read high. It followed the changes among bulk Ge–Ga–Se glasses, but among like tellurides it did worse than assuming none. Other temperatures are unchecked, and many such glasses soften or crystallise below 600 K.", "at_300_k_w_per_m_k": 0.152, "along_x_y_and_z_at_300_k_w_per_m_k": [0.165, 0.155, 0.136], "by_temperature_w_per_m_k": {"100 K": 0.143, "150 K": 0.148, "200 K": 0.15, "250 K": 0.151, "300 K": 0.152, "400 K": 0.152, "500 K": 0.153, "600 K": 0.153}}, "run_times": ["r²SCAN+rVV10 relaxation, perturbation theory and Allen–Feldman sums in our DFT code (100 atoms): 991 s on 16 vCPUs (AMD EPYC)."]}